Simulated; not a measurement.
{"material": "amorphous SiO₂/largely crystalline HfO₂ with an oxide layer of 50% Bi and 50% Sn, at 3.6×10¹⁴ cations/cm²", "family": "thinner and thicker dipole layers between amorphous silica and largely crystalline hafnia", "design": {"dopant": "Bi", "codopant": "Sn", "share": 50, "cations": 4}, "added_cations_1e14_per_cm2": {"Bi": 1.81, "Sn": 1.81}, "method": "Learned potentials made this structure. NEP89 quenched the two films, and PET-MAD relaxed them, and then, with every mass set to 25 u, melted the middle of the stack at 5000 K, held it at 3200 K for 4.5 ps, cooled it to 1400 K in 9 ps and then to 100 K, and relaxed it. r²SCAN at 500 eV (PAW, Γ point, dipole correction) then relaxed it for up to 12 steps, towards 0.12 eV/Å. Atoms tagged 0 stayed where the potentials put them, and those tagged 2 moved as one body. The undoped stacks' and crystalline oxides' values were calculated beforehand in the DFT code, with the same PAW files. A threshold shift is the vacuum step of a blank, which is the same stack with a layer of HfO₂, less this stack's. The blank's layer has as many cations as this one. What HSE06 adds to the blank is taken from a blank with eight. No cell was tested for whether bonds still join the silica to the hafnia.", "check_against_measurements": "At this dose the method failed its check. With La, Al and Y, mean shifts from the blank were 0.165 V off, where predicting no shift gives 0.166, though the three came out in the measured order. From the stack with no layer, which wasn't the check's zero, they were 0.05 V off. The measured values were interpolated or scaled from other doses, and the other elements and quantities are unchecked at this one. No measured shift was compared for Bi. No measured shift was compared for Sn.", "limits": "There is no silicon channel, gate metal or fixed charge, and the layer was put at the interface by hand. The potentials have no explicit long-range electrostatics. PET-MAD's energies favour large dipoles more than r²SCAN's do, so it probably exaggerates differences between layers. The slab's free faces can set its gap. The melt's height is fixed by an assumed volume for each oxide, which the added thickness mostly repeats.", "note": "This is one small glass. Its step scatters from glass to glass by 0.6 to 1.2 V, depending on the layer, so only the mean of many is a prediction. A state's shares are as the DFT code divides it among the atoms, and another division would give other shares.", "zero_of_the_shifts": "The blank only adds HfO₂ to HfO₂, which should shift nothing, yet its vacuum step lies 0.21 ± 0.05 V from that of the stack with no layer, for an unknown cause. So the zero of these shifts is unsure by about that much, and those from the blank were mostly more negative than the measured ones. This layer's mean shift is negative from the blank and positive from the stack with no layer, so the calculation doesn't show which way it moves a threshold.", "threshold_shift_of_all_cells_V": {"mean": -0.192, "standard_error": 0.061, "cells": 123, "mean_from_the_stack_with_no_layer": 0.01}, "r2SCAN": {"vacuum_step_hafnia_less_silica_eV": 0.073, "slab_gap_eV": 2.4, "highest_filled_state_shares": {"O": 0.95, "Si": 0.0, "Hf": 0.05, "Bi": 0.0, "Sn": 0.0}, "lowest_empty_state_shares": {"O": 0.56, "Si": 0.06, "Hf": 0.01, "Bi": 0.09, "Sn": 0.29}, "threshold_shift_V": -1.745, "largest_force_left_eV_per_angstrom": 0.067, "dopants": {"Bi": {"effective_coordination_number": 4.14, "oxygen_bond_angstrom": 2.221, "share_of_its_oxygens_on_Si": 0.6, "share_of_its_oxygens_on_Hf": 0.7}, "Sn": {"effective_coordination_number": 4.46, "oxygen_bond_angstrom": 1.977, "share_of_its_oxygens_on_Si": 0.44, "share_of_its_oxygens_on_Hf": 0.56}}, "Si_O_Si_bridges": 41, "oxygens_on_one_Si": 14, "O_O_bonds": 0}, "structure_from_the_learned_potentials": {"cell_angstrom": [10.5, 10.5, 28.0], "elements": "O Si O O O O O O O O O O O Si Si Si O O Si Si O O O O Si Si O Si Si O Si O Si O O O O Si O Si Si O O O Si O O O O O Si O O O O O O O Si O Si O Si O O Si Si Si Si O O O Hf O O Hf Hf O O O O O O O O O O O O Hf O O O Hf O Hf O O O O O O Hf O Hf O O Hf Hf Hf O O Hf O O O Hf Hf O O O O Hf O Hf Hf O Hf O Hf O Hf O O Hf Hf O O O Hf O O O Hf O O Bi O Sn Sn O O O Bi O", "tags": "01100111000100001100110111110001100100111000001010010110000111100011001111121122222111212221111211212221112211212222112211212122112221122211121211111111111", "positions_angstrom": [[9.02, 7.674, 6.114], [8.873, 5.606, 13.626], [2.724, 6.276, 11.282], [6.569, 7.898, 8.723], [5.704, 0.952, 7.765], [10.02, 0.179, 14.386], [7.289, 5.249, 13.404], [4.018, 1.28, 11.428], [7.184, 9.766, 6.176], [5.627, 4.313, 5.548], [6.888, 3.154, 7.432], [2.037, 2.058, 9.538], [9.786, 10.264, 6.073], [10.114, 6.482, 6.452], [3.222, 9.884, 6.394], [6.782, 3.162, 5.804], [9.199, 6.815, 14.602], [2.084, 7.61, 13.538], [4.653, 4.762, 6.813], [9.652, 3.538, 6.088], [5.702, 6.094, 10.452], [0.526, 7.065, 10.378], [3.261, 10.345, 7.946], [5.722, 2.598, 9.829], [2.724, 6.228, 12.945], [1.861, 6.311, 9.871], [2.324, 10.086, 10.395], [9.799, 7.36, 11.393], [9.175, 4.836, 8.71], [6.327, 1.685, 5.313], [5.993, 0.391, 6.241], [7.303, 9.97, 10.383], [1.054, 0.677, 14.116], [0.166, 2.249, 5.947], [3.303, 5.57, 6.389], [9.964, 8.451, 12.538], [5.41, 5.811, 7.779], [2.508, 6.942, 6.806], [7.641, 9.815, 13.094], [5.339, 2.201, 11.362], [7.793, 8.748, 9.438], [2.224, 7.022, 8.398], [3.272, 8.268, 6.313], [9.987, 6.098, 8.044], [8.67, 9.215, 6.604], [1.891, 0.118, 5.772], [8.551, 7.71, 10.414], [4.352, 3.371, 7.65], [6.583, 1.407, 12.016], [10.084, 5.055, 5.641], [0.534, 0.724, 6.476], [9.968, 4.005, 9.907], [1.067, 7.062, 6.094], [1.634, 0.841, 12.622], [5.087, 3.549, 12.181], [8.748, 9.251, 8.226], [8.274, 3.358, 5.232], [9.363, 3.619, 7.671], [5.638, 2.512, 8.238], [0.88, 3.143, 11.665], [7.724, 0.239, 11.771], [4.318, 6.222, 13.301], [1.199, 3.35, 10.095], [4.597, 10.316, 5.673], [0.81, 0.624, 8.105], [6.348, 6.304, 8.979], [2.891, 0.198, 11.814], [2.923, 8.856, 14.13], [2.168, 0.381, 8.995], [7.698, 5.417, 8.974], [9.533, 9.075, 16.449], [1.861, 4.703, 9.511], [9.377, 4.735, 18.42], [3.991, 8.402, 15.225], [7.077, 8.985, 19.026], [2.031, 0.848, 22.335], [1.856, 10.232, 18.656], [0.024, 4.969, 16.701], [3.78, 7.247, 22.767], [3.78, 10.054, 22.708], [7.278, 10.056, 22.715], [7.281, 1.997, 22.766], [3.78, 4.804, 22.713], [6.581, 1.447, 18.678], [1.957, 5.054, 13.764], [8.776, 6.707, 17.731], [9.02, 4.851, 20.759], [2.367, 3.716, 16.742], [9.029, 7.572, 20.952], [9.029, 0.85, 22.338], [5.528, 10.099, 20.754], [7.21, 8.498, 15.293], [9.136, 1.021, 11.579], [5.465, 10.33, 18.742], [0.387, 8.829, 19.109], [2.03, 6.099, 22.34], [2.05, 6.542, 16.98], [3.811, 8.926, 19.076], [9.019, 10.1, 20.753], [7.649, 0.749, 16.082], [7.278, 4.807, 22.721], [5.529, 4.851, 20.758], [5.531, 0.849, 22.339], [7.368, 4.132, 18.775], [0.948, 4.125, 15.22], [5.192, 1.593, 16.189], [3.78, 1.995, 22.765], [0.281, 3.435, 21.24], [9.681, 0.923, 16.379], [0.3, 7.614, 17.539], [2.028, 4.846, 20.757], [8.985, 2.76, 17.005], [3.782, 8.684, 21.237], [2.031, 2.32, 20.948], [5.53, 7.572, 20.954], [2.027, 10.095, 20.752], [8.988, 8.818, 14.322], [5.442, 5.131, 18.655], [0.278, 10.054, 22.705], [0.281, 7.247, 22.765], [3.784, 3.692, 19.061], [0.528, 0.852, 17.766], [0.281, 8.684, 21.235], [1.995, 10.04, 14.777], [7.28, 3.44, 21.242], [7.379, 8.036, 17.293], [7.282, 7.248, 22.768], [3.781, 3.436, 21.239], [0.408, 3.641, 19.114], [6.975, 2.485, 17.142], [0.282, 1.995, 22.764], [9.029, 6.101, 22.343], [5.532, 2.322, 20.953], [5.834, 6.751, 17.495], [3.727, 7.769, 17.329], [5.531, 6.1, 22.343], [9.03, 2.324, 20.951], [0.279, 4.805, 22.711], [5.469, 9.323, 17.02], [1.974, 5.018, 18.507], [0.384, 6.176, 18.981], [2.03, 7.569, 20.95], [9.656, 4.224, 14.065], [7.28, 8.689, 21.24], [9.428, 5.915, 12.098], [5.43, 3.909, 17.061], [5.849, 10.183, 15.063], [0.893, 2.047, 15.011], [5.702, 5.388, 12.265], [3.857, 2.571, 17.317], [3.703, 6.203, 18.746], [2.029, 8.946, 17.177], [3.586, 0.912, 18.384], [9.298, 3.104, 11.917], [3.586, 9.598, 12.793]]}, "structure_after_r2SCAN": {"cell_angstrom": [10.5, 10.5, 28.0], "elements": "O Si O O O O O O O O O O O Si Si Si O O Si Si O O O O Si Si O Si Si O Si O Si O O O O Si O Si Si O O O Si O O O O O Si O O O O O O O Si O Si O Si O O Si Si Si Si O O O Hf O O Hf Hf O O O O O O O O O O O O Hf O O O Hf O Hf O O O O O O Hf O Hf O O Hf Hf Hf O O Hf O O O Hf Hf O O O O Hf O Hf Hf O Hf O Hf O Hf O O Hf Hf O O O Hf O O O Hf O O Bi O Sn Sn O O O Bi O", "tags": "01100111000100001100110111110001100100111000001010010110000111100011001111121122222111212221111211212221112211212222112211212122112221122211121211111111111", "positions_angstrom": [[9.02, 7.674, 6.114], [8.907, 5.661, 13.579], [2.784, 6.421, 11.22], [6.569, 7.898, 8.723], [5.704, 0.952, 7.765], [10.227, 0.267, 14.148], [7.315, 5.279, 13.398], [4.172, 1.244, 11.225], [7.184, 9.766, 6.176], [5.627, 4.313, 5.548], [6.888, 3.154, 7.432], [2.033, 2.05, 9.548], [9.786, 10.264, 6.073], [10.114, 6.482, 6.452], [3.222, 9.884, 6.394], [6.782, 3.162, 5.804], [9.257, 6.904, 14.49], [2.185, 7.734, 13.502], [4.653, 4.762, 6.813], [9.652, 3.538, 6.088], [5.718, 6.083, 10.453], [0.504, 6.987, 10.299], [3.261, 10.345, 7.946], [5.824, 2.689, 9.805], [2.775, 6.35, 12.876], [1.889, 6.312, 9.856], [2.372, 10.044, 10.347], [9.821, 7.36, 11.321], [9.175, 4.836, 8.71], [6.327, 1.685, 5.313], [5.993, 0.391, 6.241], [7.276, 10.039, 10.282], [1.252, 0.786, 13.952], [0.166, 2.249, 5.947], [3.303, 5.57, 6.389], [10.125, 8.464, 12.409], [5.41, 5.811, 7.779], [2.508, 6.942, 6.806], [7.83, 9.892, 12.913], [5.427, 2.237, 11.314], [7.776, 8.767, 9.422], [2.224, 7.022, 8.398], [3.272, 8.268, 6.313], [9.987, 6.098, 8.044], [8.67, 9.215, 6.604], [1.891, 0.118, 5.772], [8.542, 7.761, 10.409], [4.352, 3.371, 7.65], [6.704, 1.494, 11.962], [10.084, 5.055, 5.641], [0.534, 0.724, 6.476], [10.008, 4.023, 9.888], [1.067, 7.062, 6.094], [1.85, 0.951, 12.474], [5.096, 3.55, 12.167], [8.748, 9.251, 8.226], [8.274, 3.358, 5.232], [9.363, 3.619, 7.671], [5.638, 2.512, 8.238], [0.874, 3.177, 11.676], [7.82, 0.323, 11.612], [4.357, 6.263, 13.259], [1.215, 3.356, 10.112], [4.597, 10.316, 5.673], [0.81, 0.624, 8.105], [6.348, 6.304, 8.979], [3.046, 0.196, 11.692], [3.108, 8.956, 14.025], [2.168, 0.381, 8.995], [7.698, 5.417, 8.974], [9.731, 9.235, 16.232], [1.929, 4.694, 9.552], [9.611, 5.01, 18.255], [4.216, 8.488, 15.056], [7.347, 9.266, 18.772], [2.314, 1.098, 22.077], [2.134, 10.453, 18.401], [0.206, 5.246, 16.489], [4.063, 7.497, 22.509], [4.063, 10.304, 22.45], [7.562, 10.306, 22.457], [7.564, 2.247, 22.508], [4.063, 5.055, 22.455], [6.741, 1.728, 18.299], [1.956, 5.167, 13.599], [9.011, 6.94, 17.589], [9.303, 5.101, 20.501], [2.569, 3.899, 16.496], [9.312, 7.823, 20.694], [9.312, 1.101, 22.08], [5.812, 10.349, 20.496], [7.387, 8.67, 15.089], [9.205, 1.11, 11.326], [5.71, 10.57, 18.5], [0.655, 9.076, 18.863], [2.313, 6.349, 22.082], [2.303, 6.729, 16.774], [4.077, 9.179, 18.83], [9.302, 10.35, 20.496], [7.857, 0.957, 15.751], [7.561, 5.057, 22.463], [5.812, 5.101, 20.5], [5.814, 1.1, 22.081], [7.623, 4.352, 18.52], [1.05, 4.235, 15.1], [5.428, 1.911, 15.784], [4.063, 2.245, 22.507], [0.564, 3.686, 20.982], [9.919, 1.096, 16.157], [0.564, 7.814, 17.339], [2.311, 5.097, 20.499], [9.241, 2.927, 16.706], [4.065, 8.935, 20.979], [2.314, 2.57, 20.69], [5.813, 7.822, 20.696], [2.31, 10.346, 20.494], [9.168, 8.923, 14.164], [5.717, 5.352, 18.407], [0.561, 10.305, 22.447], [0.564, 7.497, 22.507], [4.066, 3.906, 18.782], [0.779, 1.046, 17.513], [0.564, 8.934, 20.978], [2.228, 10.194, 14.628], [7.563, 3.69, 20.984], [7.637, 8.264, 17.086], [7.565, 7.499, 22.51], [4.064, 3.686, 20.981], [0.668, 3.882, 18.852], [7.216, 2.739, 16.779], [0.565, 2.246, 22.506], [9.312, 6.351, 22.085], [5.816, 2.573, 20.696], [6.1, 6.986, 17.29], [3.987, 7.958, 17.128], [5.814, 6.35, 22.086], [9.313, 2.574, 20.694], [0.562, 5.055, 22.453], [5.714, 9.57, 16.781], [2.242, 5.232, 18.286], [0.658, 6.412, 18.782], [2.313, 7.82, 20.692], [9.69, 4.277, 13.993], [7.563, 8.94, 20.982], [9.39, 5.937, 12.024], [5.68, 4.183, 16.762], [6.081, 10.404, 14.827], [1.034, 2.144, 14.849], [5.734, 5.386, 12.268], [4.137, 2.817, 17.017], [3.978, 6.416, 18.528], [2.293, 9.136, 16.952], [3.847, 1.14, 18.04], [9.296, 3.156, 11.888], [3.762, 9.604, 12.642]]}, "run_times": ["melt and quench of 2 cells with the learned potential PET-MAD, 64 runs (155 atoms): 1,879 to 5,284 s each on 4 vCPUs (AMD EPYC, Intel Xeon).", "r²SCAN relaxation, 128 runs (155 atoms): 81 to 1,087 s each on 16 vCPUs (AMD EPYC, Intel Xeon).", "HSE06 single point, 4 runs (155 atoms): 502 to 830 s each on 16 vCPUs (AMD EPYC, Intel Xeon)."]}